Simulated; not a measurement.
{"formula": "Al2O3", "space_group": "Pbcn", "property": "quasiparticle band gap", "method": {"name": "G₀W₀ from r²SCAN, without phonons or spin–orbit coupling", "program": "dft", "known_error": "In our tests on 11 crystals to which it gave over 7 eV, G₀W₀ from r²SCAN missed the measured band gap by 0.45 eV on average and by up to 0.9, and was too wide in all five oxides and too narrow in three of four fluorides."}, "notes": ["Excitons absorb light below this gap: by some tens of meV in a covalent semiconductor, by up to several tenths of an eV in an oxide, and by 1 to 4 eV where molecular ions or separate groups, such as NO₂⁻ or VO₄³⁻, hold them.", "The DFT code gives the quasiparticle levels, and our own scripts extrapolate them in plane waves and k-points and interpolate them onto a denser mesh of k-points."], "structure": {"cell": {"a": 7.018, "b": 4.798, "c": 4.939}, "sites": [["Al", "8d", 0.1093, 0.2479, 0.031], ["O", "4c", 0, 0.9501, 0.25], ["O", "8d", 0.1541, 0.393, 0.3981]], "relaxed_in": "r²SCAN", "starting_structure": "a calculated one from the Materials Project"}, "values": {"band_gap_eV": 8.99, "gap_type": "direct", "valence_top_at": "Γ", "conduction_bottom_at": "Γ", "least_direct_gap_eV": 8.99, "numerical_error_eV": 0.08, "quasiparticle_weight_at_valence_top": 0.82, "quasiparticle_weight_at_conduction_bottom": 0.86, "gap_between_the_same_states_in_r²SCAN_eV": 6.56, "gap_between_the_same_states_with_bare_exchange_eV": 16.5}, "measured": ["Measured on Al2O3 (phase not stated): band gap 8.8 eV.", "Measured on Al2O3 (α, R-3c): band gap 8.8 eV (direct).", "Measured on Al2O3 (phase not stated): band gap 8.8 eV (approximate).", "Measured on Al2O3 (phase not stated): band gap 8.8 eV (direct).", "Measured on Al2O3 (sapphire, R-3c): band gap 9.0 eV."], "ground_state": {"method": "r²SCAN", "program": "dft", "energy_above_hull_meV_per_atom": 101, "band_gap_eV": 6.56, "magnetic_order": "none"}, "notes_on_the_results": {"notes": ["On 32 k-points, with the screening and the empty bands cut off at 100 eV, G₀W₀'s gap is an unconverged 8.48 eV. Extrapolating the mesh, from 16 and 32 points, changes that by −0.01 eV. Extrapolating the basis, by runs with harder PAW files and cutoffs of up to 260 eV on a coarser mesh, and by a remainder that is fitted to higher cutoffs in small cells, changes it by +0.51 eV. The numerical error is about ±0.08 eV, mostly from the basis.", "Leaving out phonons usually makes so wide a gap wider than the real one, but G₀W₀ itself can fall short here, and the two errors then partly cancel: against measured gaps with the phonons' narrowing removed, G₀W₀ from r²SCAN was 0.3 eV too narrow in MgO and 0.9 in LiF.", "The remaining notes are on the crystal's structure and ground state.", "The crystal lies 101 meV per atom above another structure of this formula, a measured one (COD 2300448) in space group R-3c."]}, "run_times": {"this_property": ["G₀W₀@r²SCAN quasiparticle energies with their ground state, 5 runs (20 atoms): from 10 s (4 k-points, 426 bands, 100 eV screening cutoff) to 43 s (4 k-points, 880 bands, 165 eV screening cutoff) on 4 vCPUs (AMD EPYC), summing to 2.3 min.", "G₀W₀@r²SCAN quasiparticle energies with their ground state (20 atoms, 4 k-points, 1,663 bands, 260 eV screening cutoff): 38 s on 16 vCPUs (AMD EPYC).", "r²SCAN single point with band energies (20 atoms, 72 k-points, bands at 7 k-points): 8 s on 4 vCPUs (AMD EPYC).", "Together these used 20 vCPU-minutes."]}}